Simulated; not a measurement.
{"formula": "CoSc2IO8", "space_group": "Cmmm", "property": "effective masses", "method": {"name": "r²SCAN without spin–orbit coupling or phonons, as the bare bands' conductivity masses, averaged over each edge's carriers at 300 K", "program": "The DFT code and BoltzTraP2 26.3.1"}, "notes": ["A carrier's mass is the harmonic mean over directions.", "The distance to the next band is the least at one k-point, among the states within 0.1 eV of the edge.", "The masses are averaged over magnetic domains.", "The moments are held in their order, which a real crystal may have lost at 300 K. Another order, even of nearly the same energy, can halve or double a heavy mass.", "Values are capped at 50 mₑ. A heavier mass is only rough, and the interpolation's noise can make it far too light.", "The remaining notes are on the crystal's structure and ground state.", "r²SCAN can choose the wrong magnetic order, or give one to a crystal that really has none."], "caution": "Some of these results are doubtful; see the notes after them.", "values": {"electron_mass_mₑ": 19, "electron_masses_by_direction_mₑ": {"along a": 12, "along c": 14, "along b": "over 50"}, "electron_density_of_states_mass_mₑ": 15, "effective_density_of_conduction_states_at_300_K_per_cm3": 1.4e+21, "distance_to_the_next_conduction_band_of_its_spin_eV": 0.14, "hole_mass_mₑ": 7.6, "hole_masses_by_direction_mₑ": {"along a": 3.8, "along c": 13, "along b": 17}, "hole_density_of_states_mass_mₑ": 13, "effective_density_of_valence_states_at_300_K_per_cm3": 1.2e+21, "distance_to_the_next_valence_band_of_its_spin_eV": 0.21}, "structure": {"cell": {"a": 6.444, "b": 6.763, "c": 6.284}, "sites": [["Co", "2a", 0, 0, 0], ["Sc", "4l", 0, 0.5, 0.2412], ["I", "2d", 0, 0, 0.5], ["O", "4g", 0.2879, 0, 0], ["O", "4h", 0.2899, 0, 0.5], ["O", "8n", 0, 0.1857, 0.276]], "relaxed_in": "r²SCAN", "starting_structure": "a calculated one from the Alexandria database"}, "ground_state": {"method": "r²SCAN", "program": "dft", "energy_above_hull_meV_per_atom": 24, "magnetic_order": "antiferromagnetic"}, "notes_on_the_results": {"notes": ["Electrons: 12.5 mₑ along a, 14.1 along c and 94 along b, with a harmonic mean of 18.6. Their density-of-states mass, with all bands and valleys, is 14.8 mₑ. At the edge's own wavevector, the next band of its spin lies 0.32 eV higher. Among the states within 0.1 eV of the edge, that vertical distance falls to about 0.14 eV.", "The gap of these bands, 1.22 eV, is well under HSE06's, 3.23, but HSE06 can overstate the gaps of such compounds, so either may be the nearer.", "The magnetic cell is twice as large as the crystal's primitive cell. That folds the bands, so the next band can be the same one, brought from another wavevector.", "The remaining notes are on the crystal's structure and ground state.", "Without a U, the gap in r²SCAN of a compound with moments on an open d shell can be several times too narrow."], "on_the_method": {"known_error": "We have no test on magnets or on bands as narrow as its electrons' and holes', whose masses depend strongly on the functional, and whose real carriers often hop as small polarons."}}, "run_times": {"this_property": ["r²SCAN single point with band energies, 6 runs (24 atoms, 128 k-points, spin-polarised): from 17 s (bands at 65 k-points) to 75 s (bands at 299 k-points) on 16 vCPUs, summing to 4.3 min.", "BoltzTraP2, band interpolation and Boltzmann transport (24 atoms, 8 bands, 349 irreducible k-points): 6 s on 4 vCPUs (Intel Xeon).", "Together these used 70 vCPU-minutes."]}}